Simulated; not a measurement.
{"series": "The ions of HfCl₂₋ₙ(OMe)ₙ, in the gas", "what_changes": "the number of Cl ligands that OMe replaces, n", "about": "These values are gathered from the members' own records, and the series may have further members that aren't given here. A pair of members is compared in the methods that have both. The methods disagree on it if two put it in opposite orders, each by more than any stated margin, and it's otherwise too close to tell if one is within that margin. Signs are counted likewise. A percentage is null where the mean size is within the margin. Agreement between methods doesn't show that they're right.", "quantities": [{"quantity": "the vertical ionisation energy, in eV", "methods_and_checks": ["Single points in PySCF, in a triple-zeta basis with diffuse functions (quadruple zeta for CCSD(T)), on ωB97X-D3(BJ) structures, with a shared spin–orbit shift and, unless the value is vertical, zero-point energy. A member may never have been made. The check that follows covers only the members that are marked as within it. On 24 measured vertical ionisation energies of transition metals' compounds (d⁰ and d¹⁰ halides and oxides, metallocenes and two carbonyls), ωB97M-V is off by a mean of 0.22 eV (2.3%), which passes the limit of 5% that was set beforehand, as do its trends."], "members": [{"member": "HfCl2", "note": "In the reference determinant of CCSD(T), HfCl2 is a mixture of spins (⟨S²⟩ is 0.51, against 0.00 for a pure singlet), which makes CCSD(T) and B2GP-PLYP-D3(BJ) less sure.", "ωB97M-V": 8.28, "PBE0-D3(BJ)": 8.09, "r²SCAN-D4": 8.15, "B2GP-PLYP-D3(BJ)": 8.03, "CCSD(T)": 8.15}, {"member": "HfCl(OMe)", "ωB97M-V": 7.53, "PBE0-D3(BJ)": 7.25, "r²SCAN-D4": 7.33, "B2GP-PLYP-D3(BJ)": 7.34, "CCSD(T)": 7.5}, {"member": "Hf(OMe)2", "ωB97M-V": 6.79, "PBE0-D3(BJ)": 6.52, "r²SCAN-D4": 6.34, "B2GP-PLYP-D3(BJ)": 6.6, "CCSD(T)": 6.77}], "agreement": {"margin": 0.05, "all methods": {"on_each_member's_sign": {"agree": 3, "disagree": 0}, "on_each_pair's_order": {"agree": 3, "disagree": 0}}, "PBE0-D3(BJ) against ωB97M-V": {"on_each_member's_sign": {"agree": 3, "disagree": 0}, "on_each_pair's_order": {"agree": 3, "disagree": 0}, "mean_difference": -0.247, "mean_absolute_difference_as_percent_of_the_mean_size": 3.3, "mean_absolute_difference_in_changes_between_members_as_percent_of_their_mean_size": 6.0}, "r²SCAN-D4 against ωB97M-V": {"on_each_member's_sign": {"agree": 3, "disagree": 0}, "on_each_pair's_order": {"agree": 3, "disagree": 0}, "mean_difference": -0.26, "mean_absolute_difference_as_percent_of_the_mean_size": 3.5, "mean_absolute_difference_in_changes_between_members_as_percent_of_their_mean_size": 21.5}, "B2GP-PLYP-D3(BJ) against ωB97M-V": {"on_each_member's_sign": {"agree": 3, "disagree": 0}, "on_each_pair's_order": {"agree": 3, "disagree": 0}, "mean_difference": -0.21, "mean_absolute_difference_as_percent_of_the_mean_size": 2.8, "mean_absolute_difference_in_changes_between_members_as_percent_of_their_mean_size": 4.0}, "CCSD(T) against ωB97M-V": {"on_each_member's_sign": {"agree": 3, "disagree": 0}, "on_each_pair's_order": {"agree": 3, "disagree": 0}, "mean_difference": -0.06, "mean_absolute_difference_as_percent_of_the_mean_size": 0.8, "mean_absolute_difference_in_changes_between_members_as_percent_of_their_mean_size": 7.4}}}, {"quantity": "the adiabatic ionisation energy, in eV", "methods_and_checks": ["Single points in PySCF, in a triple-zeta basis with diffuse functions (quadruple zeta for CCSD(T)), on ωB97X-D3(BJ) structures, with a shared spin–orbit shift and, unless the value is vertical, zero-point energy. A member may never have been made. Each ion has the lowest form that any start reached. Other isomers weren't searched for, and may lie lower. The check that follows covers only the members that are marked as within it. On 23 measured adiabatic ionisation energies of transition metals' compounds (small oxides, carbonyls, Cp compounds and three monofluorides), ωB97M-V is off by a mean of 0.22 eV (2.9%), which passes the limit of 5% that was set beforehand, as do its trends."], "members": [{"member": "HfCl2", "note": "In the reference determinant of CCSD(T), HfCl2 is a mixture of spins (⟨S²⟩ is 0.51, against 0.00 for a pure singlet), which makes CCSD(T) and B2GP-PLYP-D3(BJ) less sure.", "ωB97M-V": 7.66, "PBE0-D3(BJ)": 7.4, "r²SCAN-D4": 7.34, "B2GP-PLYP-D3(BJ)": 7.46, "CCSD(T)": 7.61}, {"member": "HfCl(OMe)", "ωB97M-V": 6.97, "PBE0-D3(BJ)": 6.63, "r²SCAN-D4": 6.6, "B2GP-PLYP-D3(BJ)": 6.82, "CCSD(T)": 7.01}, {"member": "Hf(OMe)2", "ωB97M-V": 6.32, "PBE0-D3(BJ)": 6.01, "r²SCAN-D4": 5.74, "B2GP-PLYP-D3(BJ)": 6.15, "CCSD(T)": 6.35}], "agreement": {"margin": 0.05, "all methods": {"on_each_member's_sign": {"agree": 3, "disagree": 0}, "on_each_pair's_order": {"agree": 3, "disagree": 0}}, "PBE0-D3(BJ) against ωB97M-V": {"on_each_member's_sign": {"agree": 3, "disagree": 0}, "on_each_pair's_order": {"agree": 3, "disagree": 0}, "mean_difference": -0.303, "mean_absolute_difference_as_percent_of_the_mean_size": 4.3, "mean_absolute_difference_in_changes_between_members_as_percent_of_their_mean_size": 6.0}, "r²SCAN-D4 against ωB97M-V": {"on_each_member's_sign": {"agree": 3, "disagree": 0}, "on_each_pair's_order": {"agree": 3, "disagree": 0}, "mean_difference": -0.423, "mean_absolute_difference_as_percent_of_the_mean_size": 6.1, "mean_absolute_difference_in_changes_between_members_as_percent_of_their_mean_size": 19.4}, "B2GP-PLYP-D3(BJ) against ωB97M-V": {"on_each_member's_sign": {"agree": 3, "disagree": 0}, "on_each_pair's_order": {"agree": 3, "disagree": 0}, "mean_difference": -0.173, "mean_absolute_difference_as_percent_of_the_mean_size": 2.5, "mean_absolute_difference_in_changes_between_members_as_percent_of_their_mean_size": 3.7}, "CCSD(T) against ωB97M-V": {"on_each_member's_sign": {"agree": 3, "disagree": 0}, "on_each_pair's_order": {"agree": 3, "disagree": 0}, "mean_difference": 0.00667, "mean_absolute_difference_as_percent_of_the_mean_size": 0.6, "mean_absolute_difference_in_changes_between_members_as_percent_of_their_mean_size": 6.7}}}, {"quantity": "the adiabatic electron affinity, in eV", "methods_and_checks": ["Single points in PySCF, in a triple-zeta basis with diffuse functions (quadruple zeta for CCSD(T)), on ωB97X-D3(BJ) structures, with a shared spin–orbit shift and, unless the value is vertical, zero-point energy. A member may never have been made. Each ion has the lowest form that any start reached. Other isomers weren't searched for, and may lie lower. The check that follows covers only the members that are marked as within it. On 36 measured adiabatic electron affinities of transition metals' compounds (mostly oxides and carbonyls, with only two halides), ωB97M-V is off by a mean of 0.20 eV (9.8%), which passes the limit of 12% that was set beforehand, as do its trends."], "members": [{"member": "HfCl2", "note": "In the reference determinant of CCSD(T), HfCl2 is a mixture of spins (⟨S²⟩ is 0.51, against 0.00 for a pure singlet), which makes CCSD(T) and B2GP-PLYP-D3(BJ) less sure.", "ωB97M-V": 1.25, "PBE0-D3(BJ)": 1.28, "r²SCAN-D4": 1.24, "B2GP-PLYP-D3(BJ)": 1.35, "CCSD(T)": 1.35}, {"member": "HfCl(OMe)", "ωB97M-V": 0.66, "PBE0-D3(BJ)": 0.82, "r²SCAN-D4": 0.78, "B2GP-PLYP-D3(BJ)": 0.69, "CCSD(T)": 0.68}, {"member": "Hf(OMe)2", "ωB97M-V": 0.1, "PBE0-D3(BJ)": 0.26, "r²SCAN-D4": 0.49, "B2GP-PLYP-D3(BJ)": 0.1, "CCSD(T)": 0.12}], "agreement": {"margin": 0.05, "all methods": {"on_each_member's_sign": {"agree": 3, "disagree": 0}, "on_each_pair's_order": {"agree": 3, "disagree": 0}}, "PBE0-D3(BJ) against ωB97M-V": {"on_each_member's_sign": {"agree": 3, "disagree": 0}, "on_each_pair's_order": {"agree": 3, "disagree": 0}, "mean_difference": 0.117, "mean_absolute_difference_as_percent_of_the_mean_size": 17.4, "mean_absolute_difference_in_changes_between_members_as_percent_of_their_mean_size": 11.3}, "r²SCAN-D4 against ωB97M-V": {"on_each_member's_sign": {"agree": 3, "disagree": 0}, "on_each_pair's_order": {"agree": 3, "disagree": 0}, "mean_difference": 0.167, "mean_absolute_difference_as_percent_of_the_mean_size": 25.9, "mean_absolute_difference_in_changes_between_members_as_percent_of_their_mean_size": 34.8}, "B2GP-PLYP-D3(BJ) against ωB97M-V": {"on_each_member's_sign": {"agree": 3, "disagree": 0}, "on_each_pair's_order": {"agree": 3, "disagree": 0}, "mean_difference": 0.0433, "mean_absolute_difference_as_percent_of_the_mean_size": 6.5, "mean_absolute_difference_in_changes_between_members_as_percent_of_their_mean_size": 8.7}, "CCSD(T) against ωB97M-V": {"on_each_member's_sign": {"agree": 3, "disagree": 0}, "on_each_pair's_order": {"agree": 3, "disagree": 0}, "mean_difference": 0.0467, "mean_absolute_difference_as_percent_of_the_mean_size": 7.0, "mean_absolute_difference_in_changes_between_members_as_percent_of_their_mean_size": 7.0}}}, {"quantity": "the peak of the total cross section for ionisation by electrons, in Å²", "methods_and_checks": ["The binary-encounter-Bethe (BEB) model, on PySCF's Hartree–Fock orbitals with its threshold moved to DFT's ionisation energy, or on G₀W₀'s levels from ωB97X-D3(BJ). Both have core potentials beyond Ne. On 1 measured peak cross section of a transition metal's compound, BEB on Hartree–Fock's levels is off by 0.30 Å² (2.0%), but that is too few to judge."], "members": [{"member": "HfCl2", "note": "In the reference determinant of CCSD(T), HfCl2 is a mixture of spins (⟨S²⟩ is 0.51, against 0.00 for a pure singlet), which makes CCSD(T) and B2GP-PLYP-D3(BJ) less sure.", "BEB on Hartree–Fock's levels": 11.0, "BEB on G₀W₀'s levels": 12.1}, {"member": "HfCl(OMe)", "BEB on Hartree–Fock's levels": 12.2, "BEB on G₀W₀'s levels": 13.7}, {"member": "Hf(OMe)2", "BEB on Hartree–Fock's levels": 13.6, "BEB on G₀W₀'s levels": 15.5}], "agreement": {"BEB on G₀W₀'s levels against BEB on Hartree–Fock's levels": {"on_each_member's_sign": {"agree": 3, "disagree": 0}, "on_each_pair's_order": {"agree": 3, "disagree": 0}, "mean_difference": 1.5, "mean_absolute_difference_as_percent_of_the_mean_size": 12.2, "mean_absolute_difference_in_changes_between_members_as_percent_of_their_mean_size": 30.8}}}, {"quantity": "the mean static electronic polarisability, in Å³", "methods_and_checks": ["ωB97M-V without its VV10 term, in PySCF, with all electrons in x2c-TZVPPall and diffuse functions. The polarisability is the electronic part alone, from the dipole in small static fields. The check that follows covers only the members that are marked as within it. On 16 measured polarisabilities (of hydrides, halides, three metallocenes and OsO4), ωB97M-V is off by a mean of 0.31 Å³ (3.6%), which passes the limit of 6% that was set beforehand, as do its trends."], "members": [{"member": "HfCl2", "note": "In the reference determinant of CCSD(T), HfCl2 is a mixture of spins (⟨S²⟩ is 0.51, against 0.00 for a pure singlet), which makes CCSD(T) and B2GP-PLYP-D3(BJ) less sure.", "ωB97M-V": 12.6}, {"member": "HfCl(OMe)", "ωB97M-V": 14.4}, {"member": "Hf(OMe)2", "ωB97M-V": 16.3}]}]}